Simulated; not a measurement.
{"formula": "BaFe2F7", "space_group": "P-1", "property": "relaxed structure and formation energy", "method": {"name": "r²SCAN+U (U = 2.5 eV on Fe)", "program": "dft", "known_error": "On oxides and halides with a U in our tests, it missed measured formation enthalpies by 0.03 eV per atom and volumes by 1% on average. Its competing phases and elements may have used any of our builds. Put on one zero, their energies agreed within 0.13 meV per atom in nine of ten, but about one magnetic run in fifty ended in another state."}, "notes": ["DFT took every step of the relaxation. No distortion of lower symmetry was looked for, except any that an order of spins or orbitals brings, so the crystal may be unstable against one.", "The hull is built from a list of measured and predicted phases of these elements, in the same method. Most of those were relaxed by a learned potential and then loosely by DFT, which in a few left the potential's cell as it was.", "The energies of the metals with a U, and of O₂, F₂ and Cl₂, each have a shift that is fitted to measured formation enthalpies.", "In our tests on fluorides of Cr and Co, the method favoured the metal's higher valence by about 0.2 eV per metal atom, which bears on the energy above the hull.", "A label such as Fe1 counts that element's sites, in the structure's order.", "The formation energy is relative to bcc Ba, Fe's fitted energy and F₂'s fitted energy.", "In our tests on five chlorides and bromides, the gap in r²SCAN with a U was up to 1.5 eV too narrow. We have tested no fluoride, whose gap may be several eV too narrow.", "r²SCAN+U can choose the wrong magnetic order, or give one to a crystal that really has none.", "With a U, an order of the d orbitals can distort a crystal far more than it really does."], "caution": "Some of these results are doubtful; see the notes after them.", "values": {"formation_energy_eV_per_atom": -3.106, "energy_above_hull_meV_per_atom": 7, "band_gap_eV": 0.55, "gap_is_direct": false, "least_direct_gap_eV": 2.33, "density_g_per_cm3": 4.71, "volume_Å3_per_atom": 13.48, "magnetic_order": "ferrimagnetic", "kind_of_order_is_decided_in_this_method": false, "net_moment_μB_per_formula_unit": 1.0, "dimensions_of_bonding": 3, "is_polar": false, "nearest_neighbours_Å": {"Fe–F": 1.88, "Ba–F": 2.65}, "neighbours": {"Ba": "12 F at 2.65 to 3.13 Å [BaF₁₂ anticuboctahedron]", "Fe1": "6 F at 1.88 to 2.06 Å [FeF₆ octahedron, angles 78 to 102°]", "Fe2": "6 F at 1.93 to 2.13 Å [FeF₆ octahedron, uneven bonds, angles 83 to 98°]", "F1": "2 Fe at 1.88 and 2.13 Å (128° apart) and 1 Ba at 3.01 Å", "F2 and F6": "1 Fe at 1.88 to 1.93 Å and 2 Ba at 2.65 to 2.76 Å", "F3 and F5": "2 Fe at 2.00 to 2.13 Å (96 to 102° apart) and 2 Ba at 2.79 to 3.12 Å", "F4": "2 Fe at 1.97 and 2.04 Å (130° apart) and 2 Ba at 3.07 and 3.13 Å", "F7": "2 Fe at 1.91 and 2.11 Å (121° apart) and 1 Ba at 2.98 Å"}, "shortest_distances_of_other_pairs_Å": {"Fe–Fe": 3.13, "Ba–Fe": 3.76}, "lowest_mixture_of_other_formulas": [{"formula": "BaFeF5", "space_group": "P2_1/c", "share_of_atoms": 0.7, "formation_energy_eV_per_atom": -3.359, "structure_is_from": "the Materials Project"}, {"formula": "FeF2", "space_group": "P4_2/mnm", "share_of_atoms": 0.3, "formation_energy_eV_per_atom": -2.537, "structure_is_from": "the Materials Project"}], "energy_above_that_mixture_meV_per_atom": 6, "lower_form_from_a_second_start": {"space_group": "C2", "cell": {"a": 10.858, "b": 9.966, "c": 5.632, "beta": 118.32}, "sites": [["Ba", "2a", 0, 0, 0], ["Ba", "2b", 0, 0.3642, 0.5], ["Fe", "4c", 0.1881, 0.5731, 0.1296], ["Fe", "4c", 0.1893, 0.7884, 0.6351], ["F", "2a", 0, 0.4868, 0], ["F", "2b", 0, 0.8759, 0.5], ["F", "4c", 0.1178, 0.623, 0.757], ["F", "4c", 0.1256, 0.2222, 0.2712], ["F", "4c", 0.1277, 0.7311, 0.2334], ["F", "4c", 0.1321, 0.14, 0.7744], ["F", "4c", 0.2436, 0.4754, 0.4675], ["F", "4c", 0.2454, 0.4059, 0.0082]]}}, "structure": {"cell": {"a": 5.656, "b": 7.354, "c": 7.408, "alpha": 85.14, "beta": 69.86, "gamma": 68.84}, "sites": [["Ba", "2i", 0.2411, 0.1939, 0.331], ["Fe", "2i", 0.123, 0.7932, 0.0785], ["Fe", "2i", 0.3909, 0.4158, 0.7002], ["F", "2i", 0.01, 0.5811, 0.1699], ["F", "2i", 0.0263, 0.9135, 0.3209], ["F", "2i", 0.2167, 0.0344, 0.9637], ["F", "2i", 0.2416, 0.6961, 0.8099], ["F", "2i", 0.2579, 0.532, 0.4642], ["F", "2i", 0.4823, 0.1603, 0.5905], ["F", "2i", 0.4941, 0.6866, 0.0575]], "relaxed_in": "r²SCAN+U (U = 2.5 eV on Fe)", "before_relaxation": {"source": "a calculated one from the Open Quantum Materials Database", "space_group": "C2/c", "cell": {"a": 10.551, "b": 9.628, "c": 5.518, "beta": 118.53}, "sites": [["Ba", "4e", 0, 0.1919, 0.25], ["Fe", "8f", 0.1927, 0.3868, 0.8935], ["F", "4e", 0, 0.7075, 0.25], ["F", "8f", 0.1195, 0.4482, 0.4996], ["F", "8f", 0.1239, 0.0431, 0.0098], ["F", "8f", 0.2489, 0.2892, 0.2536]]}}, "notes_on_the_results": {"notes": ["A second start reached a lower form with another magnetic state, so the kind of order isn't decided.", "The crystal's relaxation began in space group C2/c with 20 atoms in the primitive cell, and didn't keep that symmetry.", "Through its 12 F, Ba shares faces with 2 Fe, edges with 4 Ba and 4 Fe, and corners with 2 Ba and 6 Fe. Through its 6 F, each Fe shares a face with 1 Ba, edges with 2 Ba and 1 Fe, and corners with 3 Ba and 3 Fe (Fe–F–Fe 121 to 130°).", "Started from a learned potential's guess instead, DFT relaxes the crystal into another form, with space group C2 and 13.41 Å³ per atom, which is 5 meV per atom lower. That form is antiferromagnetic, with moments of up to 4.02 μB within atomic spheres.", "Neighbours in that form: Ba1 has 12 F at 2.67 to 3.08 Å [BaF₁₂ anticuboctahedron]. Ba2 has 12 F at 2.68 to 3.07 Å [BaF₁₂ anticuboctahedron]. Fe1 has 6 F at 1.88 to 2.01 Å [FeF₆ octahedron, angles 83 to 96°]. Fe2 has 6 F at 1.94 to 2.18 Å [FeF₆ octahedron, uneven bonds, angles 77 to 99°]. F1 and F2 have 2 Fe at 2.01 to 2.02 Å (129° apart) and 2 Ba at 3.07 to 3.08 Å. F3 and F5 have 2 Fe at 1.90 to 2.11 Å (123 to 125° apart) and 1 Ba at 2.94 to 3.02 Å. F4 and F6 have 1 Fe at 1.88 to 1.94 Å and 2 Ba at 2.67 to 2.71 Å. F7 and F8 have 2 Fe at 1.96 to 2.18 Å (99° apart) and 2 Ba at 2.87 to 2.98 Å. The shortest Fe–Fe distance is 3.15 Å and Ba–Fe 3.77 Å.", "The other values and the later notes are of the crystal, and not of that form.", "The crystal lies 7 meV per atom above another structure of this formula, one from the Materials Project in space group P2_1/c. That structure has a formation energy of −3.113 eV per atom and 13.6 Å³ per atom, and is listed with 40 atoms in its primitive cell. On its own mesh of k-points, that structure's gap is 0.9 eV in r²SCAN+U (a full calculation may find another magnetic order, and a gap that differs by about 1 eV).", "Occupations of the d shells' natural orbitals, out of 1 for each spin, with U = 2.5 eV on Fe: Fe2, majority 1.00 × 3, 0.99 × 2 and minority 1.00, 0.10, 0.06, 0.03 × 2; Fe1, majority 1.00, 0.99 × 4 and minority 0.21, 0.19, 0.09 × 2, 0.08.", "The electrons with a U may settle in several states, and this is the lowest that a search found in this cell. The orbitals with a U have less symmetry than the starting structure, and the atoms were free to follow.", "The band gap runs from the top of the valence bands at the zone-boundary point k = (0, 0.5, −0.5) in the majority spin to the bottom of the conduction bands at the zone-boundary point k = (0.5, 0.5, 0.5) in the other. The least direct gap within one spin lies at the zone-boundary point k = (0.5, 0, 0.5). Here k is in the reciprocal axes of the conventional cell."]}, "run_times": {"relaxation_and_ground_state": ["The learned potential PET-OMat, first guess at the structure, which DFT may not use (20 atoms): 11 s on 4 vCPUs (Intel Xeon).", "r²SCAN+U single point (20 atoms, 36 k-points, spin-polarised): 79 s on 4 vCPUs (AMD EPYC).", "r²SCAN+U single point, 2 runs (40 atoms, 24 k-points, spin-polarised, light settings): 34 s to 5.0 min each on 16 vCPUs (AMD EPYC).", "r²SCAN+U search for the lowest filling of the orbitals, 6 runs (20 atoms, 12 k-points, spin-polarised, light settings): 44 s to 37 min each on 4 vCPUs (AMD EPYC), summing to 50 min.", "r²SCAN+U single point, 20 runs (20 atoms): from 13 s (45 k-points, light settings) to 85 s (48 k-points, spin-polarised, light settings) on 4 vCPUs (AMD EPYC), summing to 12 min.", "r²SCAN+U single point, 82 runs: from 7 s (20 atoms, 60 k-points, light settings) to 1.8 min (20 atoms, 168 k-points, spin-polarised) on 16 vCPUs, summing to 38 min.", "r²SCAN+U relaxation, 21 runs (spin-polarised): from 18 s (20 atoms, 40 k-points, 6 steps) to 5.8 min (20 atoms, 168 k-points, 16 steps) on 16 vCPUs (AMD EPYC), summing to 33 min.", "r²SCAN+U relaxation, with its SCF unconverged, 2 runs (spin-polarised): 3.1 min (40 atoms, 45 k-points) and 3.3 min (20 atoms, 168 k-points) on 16 vCPUs (AMD EPYC).", "r²SCAN+U relaxation, 2 runs (spin-polarised): 17 min (20 atoms, 168 k-points, 10 steps) and 34 min (40 atoms, 45 k-points, 14 steps) on 32 vCPUs (AMD EPYC).", "r²SCAN+U single point with band energies, 2 runs (20 atoms, 168 k-points, spin-polarised): 48 s (bands at 52 k-points) and 68 s (bands at 296 k-points) on 16 vCPUs (AMD EPYC).", "Together these used 54 vCPU-hours."]}}